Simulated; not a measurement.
{"formula": "FrKAu2", "space_group": "Amm2", "property": "effective masses", "method": {"name": "r²SCAN without spin–orbit coupling or phonons, as the bare bands' conductivity masses, averaged over each edge's carriers at 300 K", "program": "The DFT code and BoltzTraP2 26.3.1", "known_error": "In our tests on two lead chalcogenides, of whose gaps spin–orbit coupling takes much, masses without it were about four times the measured ones or more."}, "notes": ["A carrier's mass is the harmonic mean over directions.", "The distance to the next band is the least at one k-point, among the states within 0.1 eV of the edge.", "Coordinates of k are in the reciprocal axes of the conventional cell.", "The remaining notes are on the crystal's structure and ground state.", "Nearly all the compounds of Fr from which the hull is built are copies of like elements' compounds, so a missing competing phase is likelier than usual.", "In an intermetallic compound, boride, carbide or silicide of a transition metal, the gap in r²SCAN can be too wide as well as too narrow.", "With spin–orbit coupling a gap in r²SCAN is usually too narrow, so it needn't be nearer the real one than the gap without."], "caution": "Some of these results are doubtful; see the notes after them.", "structure": {"cell": {"a": 4.892, "b": 4.809, "c": 12.781}, "sites": [["Fr", "2a", 0, 0, 0], ["K", "2b", 0.5, 0, 0.2791], ["Au", "2a", 0, 0, 0.7152], ["Au", "2b", 0.5, 0, 0.5959]], "relaxed_in": "r²SCAN", "starting_structure": "a guess, made by putting other elements into another crystal's structure, with its cell estimated from like compounds, by learned potentials and a fit to DFT's volumes"}, "values": {"electron_mass_mₑ": 0.2, "electron_masses_by_direction_mₑ": {"along a": 0.098, "along c": 0.35, "along b": 0.49}, "electron_density_of_states_mass_mₑ": 0.4, "effective_density_of_conduction_states_at_300_K_per_cm3": 6.4e+18, "conduction_bottom_at": "near k = (0.33, 0, 1)", "distance_to_the_next_conduction_band_eV": 1.7, "hole_mass_mₑ": 0.49, "hole_masses_by_direction_mₑ": {"along c": 0.32, "along b": 0.59, "along a": 0.78}, "hole_density_of_states_mass_mₑ": 0.76, "effective_density_of_valence_states_at_300_K_per_cm3": 1.7e+19, "valence_top_at": "near k = (0, 0.4, 0)", "distance_to_the_next_valence_band_eV": 2.44}, "ground_state": {"method": "r²SCAN", "program": "dft", "energy_above_hull_meV_per_atom": 31, "magnetic_order": "none"}, "notes_on_the_results": {"notes": ["Spin–orbit coupling, which is left out, takes much of HSE06's gap, so the real masses may be far from these, and even several times lighter.", "With spin–orbit coupling HSE06 leaves little or no gap, so the real crystal may be a semimetal without these band edges."]}, "run_times": {"this_property": ["r²SCAN single point with band energies, 7 runs (4 atoms, 160 k-points): from 19 s (bands at 2 k-points) to 1.8 min (bands at 320 k-points) on 4 vCPUs (Intel Xeon), summing to 6.5 min.", "BoltzTraP2, band interpolation and Boltzmann transport (4 atoms, 2 bands, 611 irreducible k-points): 48 s on 4 vCPUs (AMD EPYC).", "Together these used 29 vCPU-minutes."]}}